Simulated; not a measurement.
{"formula": "Y4BSe2S", "space_group": "I-4m2", "property": "plasma frequency and Fermi velocity", "method": {"name": "r²SCAN", "program": "The DFT code and BoltzTraP2 26.3.1", "known_error": "In our tests on 28 metals, its plasma frequencies missed the measured ones by 13% in the median and were mostly too high, most of all in the magnets Fe and FeSn, at 1.7 and 2.6 times the measured."}, "notes": ["BoltzTraP2 interpolated the bands from 114 irreducible k-points. The sums over the Fermi surface are at 300 K, without spin–orbit coupling. The plasma frequency is Drude's, unscreened. All electrons are taken to have one mean free path λ, which isn't calculated. Correlations that make electrons heavier are left out."], "structure": {"cell": {"a": 5.625, "c": 11.286}, "sites": [["Y", "4e", 0, 0, 0.2262], ["Y", "4f", 0, 0.5, 0.5044], ["B", "2a", 0, 0, 0], ["Se", "2b", 0, 0, 0.5], ["Se", "2c", 0, 0.5, 0.25], ["S", "2d", 0, 0.5, 0.75]], "relaxed_in": "r²SCAN", "starting_structure": "a calculated one from the Alexandria database"}, "values": {"plasma_frequency_eV": 3.33, "rms_fermi_velocity_1e5_m_per_s": 6.33, "resistivity_times_mean_free_path_1e-16_ohm_m2": 28.8, "lowest_plasma_frequency_eV": 2.84, "highest_plasma_frequency_eV": 3.55, "resistivity_times_mean_free_path_along_best_axis_1e-16_ohm_m2": 26.5, "resistivity_times_mean_free_path_along_worst_axis_1e-16_ohm_m2": 34.9}, "ground_state": {"method": "r²SCAN", "program": "dft", "energy_above_hull_meV_per_atom": 56, "magnetic_order": "none"}, "notes_on_the_results": {"notes": ["The plasma frequency is 3.55 eV in the ab plane and 2.84 along c, with a root mean square of 3.33. On their own k-mesh, these sums have 0.24 states per eV and atom at the Fermi level.", "The resistivity times λ is 26.5 × 10⁻¹⁶ Ω m² in the ab plane and 34.9 along c, with a harmonic mean of 28.8."]}, "run_times": {"this_property": ["r²SCAN single point with band energies, 2 runs (8 atoms, 245 k-points): 20 s (bands at 46 k-points) and 28 s (bands at 114 k-points) on 4 vCPUs (AMD EPYC).", "r²SCAN single point with band energies (8 atoms, 245 k-points, bands at 320 k-points): 17 s on 16 vCPUs (Intel Xeon).", "BoltzTraP2, band interpolation and Boltzmann transport, 2 runs (8 atoms, 6 bands): 3 s (46 irreducible k-points) and 3 s (114 irreducible k-points) on 4 vCPUs (AMD EPYC).", "Together these used 8.1 vCPU-minutes."]}}